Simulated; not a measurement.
{"material": "amorphous Hf₀.₉Er₀.₁O₁.₉₅ on 4H-SiC", "family": "amorphous insulators on GaN and silicon carbide", "design": {"channel": "4H-SiC", "host": "Hf", "guest": "Er", "share": 0.1, "nitrogen": 0}, "what": "one cell of amorphous Hf₀.₉Er₀.₁O₁.₉₅", "formula": "Er4Hf31O68", "method": "Quenched from the melt with the learned potential PET-MAD, which also gave the vibrations, and relaxed with its cell in r²SCAN (our DFT code). The gap with vibrations is from one snapshot, so its difference from the gap at rest is noisy. A gap is at Γ. It passes over one filled level for every 20 anions, and up to as many empty ones that are spread over fewer than ten atoms. The optical permittivity is from r²SCAN in VASP.", "check_against_measurements": {"summary": "Barriers for holes were compared with 18 photoemission values from three groups, mostly of simple oxides on GaN. A change of insulator within one group's values was 0.63 eV off, against 1.03 eV for predicting no change, but among the metal oxides alone it was hardly better than predicting no change. Barriers for electrons failed the same check (1.6 eV off, no better than no change), and oxynitrides, the interface's own dipole and the other properties are unchecked.", "properties": {"barrier for holes": {"bar": "missed, with an error in a change of 0.63 eV, where 0.5 was allowed and predicting no change gives 1.03", "least_change_taken_as_resolved": "0.65 eV"}}, "failed": {"barrier for electrons": "an error in a change of 1.63 eV, against a bar of 0.50 and 1.60 for predicting no change"}}, "known_limit": "Against 12 measured cases on GaN and SiC, ten of this method's conduction edges were within about 0.8 eV, as often high as low. MgO's was about 3 eV too low, and that of an oxide of Al and Ti 1.5 eV too high. So a change in the barrier for electrons between insulators was no better than predicting none. Where our DFT code holds a lanthanide's 4f shell in the core, it uses pslibrary's PAW files with an added f projector. That projector was set by agreement with VASP, so a repeat in VASP isn't wholly independent.", "caveats": ["The learned potential treated Er as Y. DFT has Er with its 4f shell in the core, so the edges leave out any 4f levels.", "By our own rule, a cell is partly crystallised if its cations' strongest Bragg peak is over half a perfect crystal's. Glassy ones have 0.15 to 0.4 of it, and some lie between.", "The hybrid's gaps of these glasses can miss those of real films by about 2 eV either way. Silica's is 9.9 eV against a measured 8.9 (Afanas'ev and Stesmans, 2000), and MgO's barriers on GaN are 2.3 eV for holes and 0.1 for electrons, against a measured 1.2 and 2.8 (Supardan and colleagues, 2019)."], "quench_ps": 13.8, "partly_crystallised": true, "density_g_cm3": 8.914, "optical_permittivity_zz": 4.049, "gap_ev": {"r2scan": 4.536, "hse06": 5.604, "dielectric_dependent_pbe0": 6.332, "dielectric_dependent_pbe0_with_vibrations": 6.22}, "cations": {"Er": {"anions_around": 7.0, "median_bond_angstrom": 2.284}, "Hf": {"anions_around": 6.226, "median_bond_angstrom": 2.1}}, "largest_force_left_ev_angstrom": 0.054, "structure_from_learned_potential": {"lattice_angstrom": [[11.107, 0.0, 0.0], [0.0, 11.107, 0.0], [0.0, 0.0, 11.107]], "sites_fractional": [["O", 0.1277, 0.9464, 0.6352], ["Hf", 0.7592, 0.5885, 0.6154], ["Hf", 0.2854, 0.6298, 0.7129], ["O", 0.8648, 0.5746, 0.4667], ["Hf", 0.382, 0.9497, 0.3576], ["O", 0.0231, 0.9007, 0.3118], ["O", 0.2293, 0.2091, 0.7953], ["Hf", 0.6047, 0.124, 0.3323], ["O", 0.4518, 0.3661, 0.1276], ["O", 0.3409, 0.3098, 0.6188], ["Hf", 0.4144, 0.3931, 0.4674], ["O", 0.2175, 0.6084, 0.8827], ["O", 0.1918, 0.0245, 0.9377], ["O", 0.7227, 0.1049, 0.4902], ["Hf", 0.2775, 0.3345, 0.1741], ["Hf", 0.471, 0.555, 0.1574], ["O", 0.9821, 0.1411, 0.4885], ["O", 0.8813, 0.4066, 0.253], ["Hf", 0.9592, 0.2884, 0.3823], ["O", 0.6428, 0.4382, 0.6548], ["O", 0.0693, 0.3784, 0.4993], ["Hf", 0.0268, 0.9257, 0.9748], ["O", 0.4769, 0.0563, 0.2243], ["O", 0.3775, 0.7004, 0.0752], ["O", 0.2648, 0.1637, 0.1131], ["O", 0.4472, 0.6239, 0.7904], ["O", 0.0271, 0.0819, 0.0788], ["O", 0.4522, 0.1335, 0.9421], ["O", 0.309, 0.3231, 0.3519], ["O", 0.6345, 0.6227, 0.491], ["Hf", 0.99, 0.8416, 0.6978], ["Hf", 0.2076, 0.6475, 0.05], ["Hf", 0.7341, 0.8027, 0.8092], ["O", 0.4815, 0.5157, 0.3381], ["O", 0.8111, 0.2611, 0.7265], ["O", 0.8371, 0.9423, 0.0928], ["O", 0.2858, 0.52, 0.1602], ["Hf", 0.9885, 0.7296, 0.2341], ["O", 0.5373, 0.8987, 0.0649], ["Hf", 0.3722, 0.0099, 0.0586], ["O", 0.1528, 0.3574, 0.028], ["O", 0.0686, 0.6765, 0.3907], ["O", 0.0601, 0.5793, 0.1553], ["O", 0.04, 0.3199, 0.8003], ["O", 0.5758, 0.3067, 0.4334], ["Hf", 0.4138, 0.2002, 0.7737], ["Er", 0.1327, 0.0735, 0.2487], ["O", 0.9452, 0.8872, 0.5217], ["O", 0.8281, 0.7473, 0.6627], ["Hf", 0.6892, 0.2694, 0.5819], ["Hf", 0.4713, 0.6844, 0.4293], ["O", 0.3548, 0.8782, 0.9217], ["Hf", 0.1363, 0.8487, 0.4665], ["Hf", 0.565, 0.4927, 0.8148], ["O", 0.5796, 0.1736, 0.6917], ["Hf", 0.8741, 0.0154, 0.4221], ["O", 0.5633, 0.8423, 0.7869], ["O", 0.1684, 0.4937, 0.6626], ["Hf", 0.159, 0.321, 0.6581], ["Hf", 0.998, 0.411, 0.1164], ["O", 0.314, 0.7968, 0.6763], ["O", 0.9129, 0.5032, 0.6861], ["O", 0.4721, 0.352, 0.8582], ["O", 0.808, 0.3439, 0.4673], ["Hf", 0.6804, 0.8434, 0.1674], ["Hf", 0.2536, 0.935, 0.7719], ["O", 0.1089, 0.8314, 0.8391], ["O", 0.981, 0.0791, 0.8481], ["Er", 0.7153, 0.4834, 0.3477], ["O", 0.7264, 0.1275, 0.9549], ["Hf", 0.8397, 0.1217, 0.1069], ["Hf", 0.1086, 0.1974, 0.9397], ["O", 0.0911, 0.2953, 0.246], ["Er", 0.5829, 0.2671, 0.0196], ["Hf", 0.4917, 0.7655, 0.9408], ["Hf", 0.0307, 0.5591, 0.5347], ["O", 0.7064, 0.4096, 0.9215], ["O", 0.0852, 0.7932, 0.0885], ["O", 0.556, 0.7208, 0.25], ["O", 0.3794, 0.5641, 0.5464], ["Hf", 0.811, 0.101, 0.805], ["O", 0.7455, 0.969, 0.7085], ["O", 0.8151, 0.6992, 0.1863], ["Hf", 0.7386, 0.5775, 0.0258], ["O", 0.513, 0.8533, 0.4687], ["O", 0.892, 0.8669, 0.8637], ["O", 0.303, 0.7805, 0.4022], ["O", 0.9237, 0.2749, 0.0054], ["Er", 0.5549, 0.9785, 0.6183], ["O", 0.551, 0.5795, 0.986], ["O", 0.7154, 0.6137, 0.807], ["O", 0.2783, 0.9403, 0.1973], ["O", 0.386, 0.0356, 0.7026], ["O", 0.6876, 0.2028, 0.1839], ["O", 0.0921, 0.7102, 0.6199], ["O", 0.2233, 0.006, 0.4184], ["Hf", 0.8829, 0.4011, 0.8342], ["O", 0.7122, 0.9672, 0.3025], ["O", 0.6938, 0.7564, 0.9896], ["O", 0.9085, 0.1327, 0.2791], ["O", 0.4768, 0.0771, 0.4534], ["O", 0.6606, 0.4964, 0.1621], ["O", 0.9071, 0.5158, 0.9795]]}, "structure_after_r2scan": {"lattice_angstrom": [[11.199, 0.233, 0.004], [0.233, 11.122, 0.14], [0.004, 0.14, 10.91]], "sites_fractional": [["O", 0.112, 0.9567, 0.6383], ["Hf", 0.7626, 0.5779, 0.6207], ["Hf", 0.2744, 0.6368, 0.7091], ["O", 0.8749, 0.5948, 0.4722], ["Hf", 0.3882, 0.9525, 0.3593], ["O", 0.034, 0.9119, 0.3174], ["O", 0.2279, 0.1834, 0.7855], ["Hf", 0.6026, 0.1277, 0.3269], ["O", 0.4518, 0.3564, 0.1265], ["O", 0.3405, 0.3062, 0.6174], ["Hf", 0.4136, 0.3937, 0.4649], ["O", 0.2168, 0.613, 0.8836], ["O", 0.1941, 0.0187, 0.9447], ["O", 0.724, 0.1106, 0.482], ["Hf", 0.2745, 0.3306, 0.1721], ["Hf", 0.4672, 0.5384, 0.1546], ["O", 0.9727, 0.1439, 0.4918], ["O", 0.886, 0.4286, 0.2537], ["Hf", 0.9495, 0.2964, 0.3833], ["O", 0.6381, 0.4352, 0.6532], ["O", 0.0647, 0.3778, 0.5002], ["Hf", 0.0221, 0.9294, 0.9805], ["O", 0.478, 0.0556, 0.2185], ["O", 0.3793, 0.696, 0.0835], ["O", 0.2599, 0.1638, 0.1061], ["O", 0.4379, 0.6354, 0.7856], ["O", 0.0319, 0.0827, 0.0861], ["O", 0.4512, 0.1284, 0.9401], ["O", 0.3069, 0.3259, 0.3527], ["O", 0.639, 0.6232, 0.4949], ["Hf", 0.985, 0.8393, 0.7002], ["Hf", 0.2088, 0.6528, 0.0522], ["Hf", 0.7353, 0.7978, 0.8134], ["O", 0.4699, 0.5243, 0.3384], ["O", 0.8134, 0.2482, 0.7219], ["O", 0.8538, 0.9423, 0.0931], ["O", 0.2825, 0.5129, 0.1541], ["Hf", 0.0001, 0.7411, 0.2471], ["O", 0.5354, 0.8883, 0.0621], ["Hf", 0.3703, 0.0041, 0.0542], ["O", 0.151, 0.359, 0.025], ["O", 0.0874, 0.6788, 0.3986], ["O", 0.0574, 0.587, 0.152], ["O", 0.0477, 0.3145, 0.8017], ["O", 0.5648, 0.2964, 0.4339], ["Hf", 0.4149, 0.1941, 0.765], ["Er", 0.1345, 0.0764, 0.2539], ["O", 0.944, 0.8815, 0.5217], ["O", 0.8377, 0.7314, 0.6785], ["Hf", 0.6895, 0.2727, 0.5735], ["Hf", 0.472, 0.684, 0.4371], ["O", 0.3507, 0.8709, 0.9129], ["Hf", 0.1532, 0.8513, 0.4817], ["Hf", 0.5486, 0.4913, 0.8042], ["O", 0.58, 0.1708, 0.6873], ["Hf", 0.8771, 0.0174, 0.4198], ["O", 0.5668, 0.8408, 0.7872], ["O", 0.1746, 0.4889, 0.6632], ["Hf", 0.1601, 0.3165, 0.6549], ["Hf", 0.9997, 0.4206, 0.1143], ["O", 0.288, 0.8064, 0.6518], ["O", 0.9126, 0.4883, 0.6897], ["O", 0.4631, 0.349, 0.8504], ["O", 0.8002, 0.3679, 0.4674], ["Hf", 0.6834, 0.8395, 0.1732], ["Hf", 0.2444, 0.9494, 0.7686], ["O", 0.1055, 0.838, 0.8419], ["O", 0.9796, 0.0857, 0.8593], ["Er", 0.7398, 0.5549, 0.3305], ["O", 0.7279, 0.1247, 0.9489], ["Hf", 0.8422, 0.1247, 0.104], ["Hf", 0.1146, 0.1939, 0.9466], ["O", 0.0892, 0.2954, 0.2485], ["Er", 0.5771, 0.2555, 0.0093], ["Hf", 0.4879, 0.7601, 0.9377], ["Hf", 0.0357, 0.5603, 0.5386], ["O", 0.6965, 0.3979, 0.9127], ["O", 0.0946, 0.8003, 0.0976], ["O", 0.58, 0.7203, 0.2627], ["O", 0.3829, 0.5635, 0.5553], ["Hf", 0.8123, 0.0845, 0.8003], ["O", 0.7441, 0.9596, 0.6979], ["O", 0.825, 0.7136, 0.2303], ["Hf", 0.7266, 0.5561, 0.0069], ["O", 0.5139, 0.8515, 0.4749], ["O", 0.8837, 0.8842, 0.8615], ["O", 0.3109, 0.7825, 0.3985], ["O", 0.9245, 0.2767, 0.0098], ["Er", 0.5595, 0.9783, 0.6157], ["O", 0.5411, 0.5713, 0.9789], ["O", 0.6982, 0.6103, 0.8035], ["O", 0.2802, 0.9462, 0.2009], ["O", 0.3924, 0.0259, 0.7032], ["O", 0.6847, 0.2022, 0.1744], ["O", 0.0911, 0.7041, 0.6332], ["O", 0.23, 0.0079, 0.4272], ["Hf", 0.8827, 0.3775, 0.8347], ["O", 0.7153, 0.9705, 0.298], ["O", 0.7054, 0.7424, 0.9973], ["O", 0.9046, 0.1445, 0.2777], ["O", 0.4792, 0.0756, 0.4515], ["O", 0.6596, 0.4996, 0.1622], ["O", 0.899, 0.5084, 0.9711]]}, "run_times": ["r²SCAN and HSE06 on the channel's crystal in our DFT code (8 atoms): 8 s on 16 vCPUs (Intel Xeon).", "melt, quench and vibrations of the glass with PET-MAD, 6 runs (103 atoms): 1,896 to 2,025 s each on 4 vCPUs (AMD EPYC).", "r²SCAN relaxation of the glass in our DFT code, 6 runs (103 atoms): 362 to 1,810 s each on 16 vCPUs (Intel Xeon).", "levels of the glass in our DFT code, once with HSE06 and twice with dielectric-dependent PBE0, 6 runs (103 atoms): 726 to 2,652 s each on 16 vCPUs (Intel Xeon).", "melt and quench of the insulator on the channel with PET-MAD, 10 runs (283 atoms): 1,172 to 6,024 s each on 16 vCPUs (AMD EPYC).", "r²SCAN relaxation of the stack in our DFT code, 10 runs (379 atoms): 247 to 1,017 s each on 16 vCPUs (Intel Xeon)."]}